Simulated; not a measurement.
{"formula": "CaTmCuSe2S", "space_group": "Cmcm", "property": "relaxed structure and formation energy", "method": {"name": "r²SCAN", "program": "our DFT code", "known_error": "On compounds of trivalent lanthanides with 4f in the core in our tests, it missed measured volumes by 1.5% and five formation enthalpies by 0.1 eV per atom on average. Its competing phases and elements may have used any of our builds. Put on one zero, their energies agreed within 0.13 meV per atom in nine of ten, but about one magnetic run in fifty ended in another state."}, "notes": ["A learned potential took the relaxation's first steps, and DFT finished it. No distortion of lower symmetry was looked for, except any that an order of spins or orbitals brings, so the crystal may be unstable against one.", "The hull is built from a list of measured and predicted phases of these elements, in the same method. Most of those were relaxed by a learned potential and then loosely by DFT, which in a few left the potential's cell as it was.", "Our list of phases has no other structure of this formula, so none was compared.", "Tm is calculated as trivalent, with its 4f electrons held in the core, so their moment and levels are left out. Its PAW file is pslibrary's, regenerated with an added f projector that was set by agreement with VASP.", "Holding 4f in the core leaves false steps in formation energy from one lanthanide to the next. The energy above the hull mostly cancels these steps. A frozen 4f shell overstates the lanthanides' contraction. In our r²SCAN tests against measured cells, insulators' volumes were typically 2% too large with Pr or Nd and 1 to 2% too small with Dy to Tm, against 0.5% too large with Y, La or Lu. Tm's empty 4f level may really lie below the conduction band, and narrow the gap.", "r²SCAN puts Cu's and Ag's filled d levels too high, so such a compound's gap is typically 0.6 to 1.1 eV too narrow, and can close."], "values": {"formation_energy_eV_per_atom": -1.793, "energy_above_hull_meV_per_atom": 0, "band_gap_eV": 1.38, "gap_is_direct": false, "least_direct_gap_eV": 1.69, "density_g_per_cm3": 5.94, "volume_Å3_per_atom": 21.55, "magnetic_order_without_4f_moments": "none", "dimensions_of_bonding": 3, "is_polar": false, "nearest_neighbours_Å": {"Cu–S": 2.36, "Cu–Se": 2.44, "Tm–S": 2.74, "Ca–S": 2.88}, "neighbours": {"Ca": "2 S at 2.88 Å, 6 Se (4 at 3.07 and 2 at 3.47 Å) and 1 Cu at 3.41 Å", "Tm": "2 S at 2.74 Å, 4 Se at 2.80 Å and 4 Cu at 3.22 Å [TmS₂Se₄ octahedron]", "Cu": "2 S at 2.36 Å, 2 Se at 2.44 Å and 4 Tm at 3.22 Å [CuS₂Se₂ tetrahedron, angles 98 to 113°]", "Se": "1 Cu at 2.44 Å, 2 Tm at 2.80 Å and 3 Ca (2 at 3.07 and 1 at 3.47 Å)", "S": "2 Cu at 2.36 Å (113° apart), 2 Tm at 2.74 Å and 2 Ca at 2.88 Å"}, "shortest_distances_of_other_pairs_Å": {"Ca–Ca": 3.93, "Tm–Tm": 3.93, "Cu–Cu": 3.93}, "lowest_mixture_of_other_formulas": [{"formula": "Tm2SeS2", "space_group": "Immm", "share_of_atoms": 0.417, "formation_energy_eV_per_atom": -2.34, "structure_is_by_analogy": true}, {"formula": "CaSe", "space_group": "Fm-3m", "share_of_atoms": 0.333, "formation_energy_eV_per_atom": -2.324, "structure_is_from": "the Materials Project"}, {"formula": "Cu3Se2", "space_group": "P-42_1m", "share_of_atoms": 0.208, "formation_energy_eV_per_atom": -0.191, "structure_is_from": "the Materials Project"}, {"formula": "Cu", "share_of_atoms": 0.042}], "energy_above_that_mixture_meV_per_atom": -3}, "structure": {"cell": {"a": 3.926, "b": 12.983, "c": 10.146}, "sites": [["Ca", "4c", 0, 0.258, 0.25], ["Tm", "4a", 0, 0, 0], ["Cu", "4c", 0, 0.521, 0.25], ["Se", "8f", 0, 0.356, 0.5685], ["S", "4c", 0, 0.9206, 0.25]], "relaxed_in": "r²SCAN", "before_relaxation": {"source": "a calculated one from the Open Quantum Materials Database", "space_group": "Cmcm", "cell": {"a": 3.921, "b": 13.091, "c": 10.131}, "sites": [["Ca", "4c", 0, 0.2595, 0.25], ["Tm", "4a", 0, 0, 0], ["Cu", "4c", 0, 0.5233, 0.25], ["Se", "8f", 0, 0.3541, 0.567], ["S", "4c", 0, 0.9207, 0.25]]}}, "notes_on_the_results": {"notes": ["Through its 6 Se and 2 S, Ca shares faces with 2 Ca, edges with 4 Ca, 6 Tm and 3 Cu, and corners with 4 Tm and 4 Cu. Through its 4 Se and 2 S, Tm shares edges with 6 Ca, 2 Tm and 4 Cu, and corners with 4 Ca and 2 Tm (Tm–S–Tm 136°). Through its 2 Se and 2 S, Cu shares edges with 3 Ca and 4 Tm, and corners with 4 Ca and 2 Cu (Cu–S–Cu 113°).", "The formation energy is relative to fcc Ca, hcp Tm (taken without spin, though weak 5d moments would lower that metal by about 25 meV per atom in r²SCAN with 4f frozen), fcc Cu, trigonal Se and orthorhombic S₈.", "No moments survive from a start with parallel spins.", "The band gap is indirect, from Γ to the zone-boundary point k = (0, 1, 0). The least direct gap lies at the zone-boundary point k = (0, 1, 0). Here k is in the reciprocal axes of the conventional cell."]}, "run_times": {"relaxation_and_ground_state": ["The learned potential PET-OMat, first guess at the structure, which DFT may not use (12 atoms): 11 s on 4 vCPUs (AMD EPYC).", "Our DFT code, r²SCAN single point, 2 runs (12 atoms): 35 s (48 k-points, spin-polarised) and 57 s (180 k-points) on 4 vCPUs (Intel Xeon).", "Our DFT code, r²SCAN relaxation (12 atoms, 48 k-points, 6 steps): 32 s on 4 vCPUs (Intel Xeon).", "Our DFT code, r²SCAN single point with band energies, 2 runs (12 atoms, 48 k-points): 15 s (bands at 8 k-points) and 57 s (bands at 50 k-points) on 4 vCPUs (Intel Xeon).", "Together these used 14 vCPU-minutes."]}}